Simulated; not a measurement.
{"formula": "LaNiIn3", "space_group": "I4mm", "property": "plasma frequency and Fermi velocity", "method": {"name": "r²SCAN", "program": "The DFT code and BoltzTraP2 26.3.1", "known_error": "In our tests on 28 metals, its plasma frequencies missed the measured ones by 13% in the median and were mostly too high, most of all in the magnets Fe and FeSn, at 1.7 and 2.6 times the measured."}, "notes": ["BoltzTraP2 interpolated the bands from 153 irreducible k-points. The sums over the Fermi surface are at 300 K, without spin–orbit coupling. The plasma frequency is Drude's, unscreened. All electrons are taken to have one mean free path λ, which isn't calculated. Correlations that make electrons heavier are left out."], "values": {"plasma_frequency_eV": 4.5, "rms_fermi_velocity_1e5_m_per_s": 6.12, "resistivity_times_mean_free_path_1e-16_ohm_m2": 15.3, "lowest_plasma_frequency_eV": 4.46, "highest_plasma_frequency_eV": 4.51, "resistivity_times_mean_free_path_along_best_axis_1e-16_ohm_m2": 15.1, "resistivity_times_mean_free_path_along_worst_axis_1e-16_ohm_m2": 15.4}, "structure": {"cell": {"a": 4.606, "c": 11.117}, "sites": [["La", "2a", 0, 0, 0], ["Ni", "2a", 0, 0, 0.3588], ["In", "2a", 0, 0, 0.5809], ["In", "4b", 0, 0.5, 0.2585]], "relaxed_in": "r²SCAN", "starting_structure": "a calculated one from the Open Quantum Materials Database"}, "ground_state": {"method": "r²SCAN", "program": "dft", "energy_above_hull_meV_per_atom": 5, "magnetic_order": "none"}, "notes_on_the_results": {"notes": ["The plasma frequency is 4.51 eV in the ab plane and 4.46 along c, with a root mean square of 4.50. On their own k-mesh, these sums have 0.49 states per eV and atom at the Fermi level.", "The resistivity times λ is 15.4 × 10⁻¹⁶ Ω m² in the ab plane and 15.1 along c, with a harmonic mean of 15.3."]}, "run_times": {"this_property": ["r²SCAN single point with band energies, 3 runs (5 atoms, 400 k-points): from 32 s (bands at 66 k-points) to 45 s (bands at 153 k-points) on 4 vCPUs (Intel Xeon), summing to 1.9 min.", "BoltzTraP2, band interpolation and Boltzmann transport, 2 runs (5 atoms, 3 bands): 5 s (153 irreducible k-points) and 6 s (66 irreducible k-points) on 4 vCPUs (AMD EPYC).", "Together these used 8.5 vCPU-minutes."]}}